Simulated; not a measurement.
{"fragment": "RhO(MeCp)", "formula": "RhC6H7O", "abbreviations": {"MeCp": "methylcyclopentadienyl, C6H7"}, "face": "Rh(111)", "about": "Part of a network of reactions for the thermal atomic layer deposition of Rh on itself. The slab was cut from the crystal at rev-vdW-DF2's lattice (a = 3.811 Å), and is 6.6 Å thick, with its lowest 50% of atoms held. In rev-vdW-DF2's tests of this slab with Cl, CO and an adatom, a finer k-mesh than the energies' moved an energy of adsorption by up to 0.01 eV (0.6%), a wider cell (where the site was the same) by 0.04 eV (2.1%), and more held layers by 0.06 eV (3.0%), where the percentages are of those energies' mean size. The clean slab has no moment in rev-vdW-DF2, but r²SCAN+rVV10 has a magnetic state that is 3 meV an atom lower, which isn't used.", "method": "Plane-wave PAW DFT. rev-vdW-DF2 made the structures and vibrations, from starts that learned potentials proposed, and r²SCAN+rVV10, optB88-vdW and RPBE are single points on those structures. optB88-vdW is close kin to rev-vdW-DF2, so their agreement shows little, and RPBE has no dispersion, so it binds large fragments too weakly. A star marks what is adsorbed. Each fragment is alone in its cell on a clean face, where a film that grows is crowded and rough. Energies are electronic, with no zero-point energy unless they say so. The slab is Rh64, with its lowest 32 atoms held, in a cell of 1.01 nm² by 25 Å, with a dipole correction. Its k-mesh is 2×2 shifted for structures and 3×3 shifted for energies, which are extrapolated from a Gaussian smearing of 0.2 eV. Each energy had a search for lower electronic states. rev-vdW-DF2's also tested for a magnet, and the other methods have spin only where it found one. Free molecules and solids were relaxed in rev-vdW-DF2 too, in cells and meshes of their own, and each method has one cutoff for them and the slab. Atoms count as bonded within 1.22 times the sum of their covalent radii plus 0.1 Å, and hollows of different stacking aren't told apart. Wavenumbers are with the slab held still, so by the reduced mass the stretch of a bond to one of its atoms is too low, by up to about half where that atom is much the lighter.", "search": "The learned potential PET-MAD relaxed 112 starts, which were made by docking it at random sites. It then tried 96 changes to the lowest. Another learned potential relaxed 144 more starts. DFT relaxed 5 of the proposed structures.", "known_errors": ["Against 9 binding energies of H, O and small molecules on Ru, Rh and Ir, derived from measurements, the mean absolute error was 0.33 eV (29% of the mean size) in rev-vdW-DF2, 0.49 (43%) in r²SCAN+rVV10, 0.33 (29%) in optB88-vdW and 0.29 (25%) in RPBE. In rev-vdW-DF2, all of them were too strong. RPBE's error is mostly that of NH₃ and two alkanes, which it binds too weakly or not at all. In rev-vdW-DF2, 7 differences between them of over 0.2 eV (0.61 on average) were 25% off, and 100% had the right sign. So rev-vdW-DF2 missed our pass mark (0.2 eV and 25%, with differences under 50% off and 85% right in sign). Trends between faces are barely tested. No measured case had a halogen, a precursor or a large ligand, or was on Mo or a compound.", "In all 26 whole reactions that were checked against tabulated enthalpies (of metal halides, carbonyls and RuO₄), all four methods put the way from the gaseous precursor to the film too far uphill, by a mean 1.6 to 1.9 eV a molecule (47% to 57% of the mean size). Their spread doesn't show this error, and how it's shared among the steps is unknown.", "A random 75 early fragments were searched again, about three times as hard and from another seed. In rev-vdW-DF2 that found a state over 0.1 eV lower (3% of a mean formation energy) in 6 of them, by at most 0.8 eV. The larger ones among them had had about 50 to 65 starts on PET-MAD, where later ones have 112."], "first_starts_that_became_something_else_on_PET-MAD": {"Rh(MeCp)* + O*": 2}, "formation_energy_eV": {"reaction": "Rh(solid) + 6 CH4(g) + H2O(g) → RhO(MeCp)* + 9.5 H2(g)", "rev-vdW-DF2": 5.9, "r²SCAN+rVV10": 6.47, "optB88-vdW": 5.78, "RPBE": 7.83, "range": "2.05 eV, 32% of their mean size (0.69 eV without RPBE)", "signs": "agree"}, "in_rev-vdW-DF2": {"bonded": "Rh to 3 Rh; O to 2 Rh", "bonds_to_the_slab_Å": {"Rh1–Rh(s)": [2.57, 2.62, 2.7], "O15–Rh(s)": [2.01, 2.02]}, "own_bonds_Å": {"Rh1–C6": 2.25, "C2–C6": 1.49, "Rh1–C7": 2.22, "C6–C7": 1.43, "Rh1–C9": 2.18, "C7–C9": 1.44, "Rh1–C11": 2.18, "C9–C11": 1.44, "Rh1–C13": 2.21, "C6–C13": 1.44, "C11–C13": 1.43, "Rh1–O15": 2.02}, "bader_charge_e": -0.26, "bader_charges_e": {"Rh1": 0.49, "C2": 0.04, "C6": -0.04, "C7": -0.08, "C9": -0.08, "C11": -0.08, "C13": -0.1, "O15": -0.79}, "work_function_eV": {"clean": 5.43, "with_it": 4.19}, "d_band_centre_of_the_bonded_atoms_when_clean_eV": -1.77, "largest_move_of_a_slab_atom_Å": 0.12, "wavenumbers_cm-1": "39 52 62 93 105 135 150 192 283 301 337 350 368 447 459 551 571 611 796 805 816 847 879 903 961 1008 1009 1025 1037 1215 1220 1316 1345 1365 1372 1424 1430 1457 2925 2971 3019 3113 3125 3133 3151", "poses_and_their_eV_above_it_on_the_structures_mesh": [["Rh to 3 Rh; O to 2 Rh", 0.0], ["Rh to 3 Rh; O to 3 Rh", 0.01], ["Rh to 3 Rh; O to 2 Rh", 0.02], ["Rh to 3 Rh; O to 3 Rh", 0.02]], "structure_Å": "Rh1 0.00 0.00 2.12; C2 0.33 -2.87 3.82; H3 0.82 -3.32 4.71; H4 0.74 -3.36 2.93; H5 -0.74 -3.08 3.88; C6 0.60 -1.40 3.78; C7 -0.23 -0.36 4.31; H8 -1.21 -0.50 4.76; C9 0.41 0.91 4.07; H10 0.02 1.89 4.34; C11 1.65 0.65 3.40; H12 2.37 1.40 3.07; C13 1.76 -0.76 3.21; H14 2.60 -1.28 2.75; O15 -1.93 0.19 1.59; Rh(s) 0.08 1.45 0.01; Rh(s) 1.41 -0.96 0.03; Rh(s) -1.33 -1.01 0.10; Rh(s) -2.63 1.38 0.11"}, "run_times": ["a search for a fragment's poses with the learned potential PET-MAD (79 atoms): 553 s on 16 vCPUs (AMD EPYC).", "relaxations with a learned potential, and not DFT (79 atoms): 24 s on one shared H100.", "rev-vdW-DF2 relaxation of a slab, 6 runs (64 to 79 atoms): 27 to 1,255 s each on 16 vCPUs (AMD EPYC, Intel Xeon).", "rev-vdW-DF2 single point on a slab, with a search for lower electronic states, 4 runs (64 to 79 atoms): 18 to 679 s each on 16 vCPUs (AMD EPYC).", "r²SCAN+rVV10 single point on a slab, with a search for lower electronic states, 2 runs (64 to 79 atoms): 101 to 210 s each on 16 vCPUs (AMD EPYC, Intel Xeon).", "optB88-vdW single point on a slab, with a search for lower electronic states, 2 runs (64 to 79 atoms): 38 to 40 s each on 16 vCPUs (AMD EPYC).", "RPBE single point on a slab, with a search for lower electronic states, 2 runs (64 to 79 atoms): 29 to 77 s each on 16 vCPUs (AMD EPYC, Intel Xeon).", "rev-vdW-DF2 force constants of an adsorbate by finite differences in the DFT code, 3 runs (79 atoms): 428 to 1,005 s each on 16 vCPUs (AMD EPYC, Intel Xeon)."]}